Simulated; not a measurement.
{"formula": "SrSeO3", "space_group": "P2_1/m", "property": "point defect", "of": {"defect": "Na on Sr's site"}, "method": {"name": "r²SCAN supercell at one k-point, searched from several starting structures in PBEsol, corrected for its size, and set against HSE06's band edges", "program": "VASP 6.6.1, with our DFT code for the band edges and the permittivity, and pydefect 0.10.1 for the correction", "known_error": "Twenty-four acceptors' levels were 0.26 eV from measured ones on average, and mostly too deep, and localised holes were up to 0.8 eV too deep; formation energies were 0.5 eV off for Schottky and Frenkel pairs, nearly all in halides, and a like calculation of neutral oxygen vacancies was 0.8 eV off."}, "notes": ["Charges from +1 to −1 were calculated, in a supercell of 60 atoms whose images lie 10.5 Å apart. There, at one mean-value k-point, away from Γ, VASP relaxed ten defect structures with PBEsol, and then, with r²SCAN, the best at each charge that the defect held. A relaxation stops, often at its first step in the second functional, once it is predicted to gain under 4 meV more in the first or 8 meV in the second, and that gain is counted. One that runs out of steps may have up to 50 meV left. The size correction (after Kumagai and Oba) uses a static permittivity of 7.7 to 18.5 by axis.", "The remaining notes are on the crystal's structure and ground state.", "The gap in r²SCAN is typically 20 to 30% too narrow, by our tests."], "caution": "Some of these results are doubtful; see the notes after them.", "values": {"host_band_gap_eV": 5.15, "stable_charges": [0, -1], "further_charges_may_be_stable": true, "transition_levels": [{"charges": "0/-1", "above_valence_band_eV": 0.83, "below_conduction_band_eV": 4.32, "kind": "hole localised at the defect"}], "formation_energy_with_fermi_level_at_valence_band_top_eV": {"0": 1.55, "-1": 2.38}, "formation_energy_with_fermi_level_in_mid_gap_eV": -0.19, "growth_for_these_energies": {"favours_the_defect": "most", "chemical_potentials_from_elements_at_0_K_eV": {"Na": -2.97, "Sr": -6.76}, "in_equilibrium_with": ["O₂ gas at 1000 K and 1 bar", "solid Na₂SeO₃ from the Materials Project", "solid SrSe₂O₅ from the Materials Project"]}, "unpaired_electrons": {"0": 1, "-1": 0}, "capture_of_a_carrier": {"charge_before": 0, "captures": "electron", "zero_phonon_line_eV": 4.32, "relaxation_energy_eV": 1.48, "mean_phonon_energy_meV": 51, "huang_rhys_factor": 29.0, "classical_barrier_to_nonradiative_capture_eV": 1.37, "emission_peak_if_radiative_eV": 2.84, "emission_width_at_300_K_eV": 0.74}}, "structure": {"cell": {"a": 4.469, "b": 5.476, "c": 6.55, "beta": 107.23}, "sites": [["Sr", "2e", 0.1563, 0.25, 0.2997], ["Se", "2e", 0.4326, 0.25, 0.8422], ["O", "2e", 0.8275, 0.25, 0.8899], ["O", "4f", 0.3222, 0.0103, 0.6708]], "relaxed_in": "r²SCAN", "starting_structure": "a measured one from the Crystallography Open Database"}, "ground_state": {"method": "r²SCAN", "program": "our DFT code", "energy_above_hull_meV_per_atom": 0, "magnetic_order": "none"}, "notes_on_the_results": {"notes": ["Aligned by the mean electrostatic potential, HSE06's valence-band top lies 0.60 eV below r²SCAN's, and its conduction-band bottom 0.34 eV above r²SCAN's, whose gap is 4.21 eV with the supercell's settings. Unless it is said below, a deep level stays put while those edges move, so its depth changes by that edge's shift.", "At the level (0/−1) the hole is localised on a pair of O that were 2.65 Å apart. Its energy is taken from the orbital that it empties, in the distorted cell with that orbital filled, since r²SCAN would spread it out, and moves with the valence-band top from r²SCAN to HSE06. It isn't known whether the defect can turn positive, since no starting structure put a second hole into the first one's distortion.", "At a charge of −1, it has 7 O at 2.56 to 2.83 Å, where Sr had 9 O at 2.62 to 3.02 Å (of which 2 O are now 3.29 to 3.31 Å away). At a charge of 0 the defect has the localised hole. It is shared by two O, which close from 2.65 to 2.30 Å and hold 51% and 38% of its orbital.", "At a charge of 0 the defect can capture an electron from the conduction-band bottom, which frees 4.32 eV. The atoms then move, by 4.1 amu^½ Å in mass-weighted distance, and give 1.48 eV to phonons, so the emission peaks at 2.84 eV. Of that relaxation, 0.44 eV is the correction for the cell's size, mostly for the ions' polarisation beyond it. The motion and its forces are only those within the cell. By the forces that set off that motion, the phonons' mean energy is 51 meV, and so the Huang–Rhys factor is 29. That makes the band 0.64 eV wide at half its height in the cold, and 0.74 eV at 300 K. The two states' parabolas cross 1.4 eV up, which is the classical barrier to capture without light. Any error in HSE06's gap passes into these energies. Stiff modes rule the phonons' mean energy, so the Huang–Rhys factor is a lower bound. The electron is taken from its band's edge, though by this method it first traps itself in this crystal, by 0.86 eV, which would lower the zero-phonon line by as much. In our tests in GaN, this method's emission peaks were 0.15 to 0.9 eV too low.", "By this method a hole also traps itself in the perfect crystal, by 0.60 eV, so no more than the rest of its depth binds it to the defect.", "With the Fermi level at the valence-band top, the formation energy is 2.59 eV at a charge of +1. By these runs that charge is never stable, and in a larger cell the defect may not keep it.", "O₂ is taken as no richer than at 1000 K and 1 bar, and all else is at 0 K. With the Fermi level less than 2.77 eV below the conduction-band bottom its energy is below zero, so it would form until it had pushed the Fermi level back.", "Only the nearest neighbours are listed, so longer bonds may be left out. HSE06 often makes so wide a gap too narrow, by a few tenths of an eV or, in the widest, by over 2 eV, so levels may lie further from one edge or both than is given, and one just inside the true gap may be missed. The edges' error also passes into the formation energies of charged states, and of those with a shallow or localised carrier."]}, "run_times": {"this_property": ["Our DFT code, r²SCAN single point (10 atoms, 60 k-points): 7 s on 4 vCPUs (AMD EPYC).", "Our DFT code, HSE06 single point with band energies (10 atoms, 36 k-points, bands at 2 k-points): 23 s on 16 vCPUs (AMD EPYC).", "Our DFT code, r²SCAN single point with band energies (10 atoms, 144 k-points, bands at 4 k-points): 6 s on 4 vCPUs (AMD EPYC).", "Our DFT code, r²SCAN DFPT Γ-point phonons, permittivity and Born charges with their ground state (10 atoms, 60 k-points, further k-points of its own for the field's response): 18 s on 16 vCPUs (AMD EPYC).", "pydefect, finite-size charge corrections, 19 runs: 2 to 3 s each on 4 vCPUs (Intel Xeon), summing to 39 s.", "Its runs, timed or not, include those on the perfect crystal, and any on an element, but not those behind its hull of competing phases."]}}